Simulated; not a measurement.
{"formula": "TlSn(SO4)2", "space_group": "R-3", "property": "band gap", "method": {"name": "HSE06, without phonons or spin–orbit coupling, but for the values that name the coupling", "program": "dft", "known_error": "We have no test on such magnets, and in our tests on 44 magnetic insulators of 3d metals HSE06 missed the measured gap by 0.7 eV on average."}, "notes": ["Whether the gap is direct is judged in the zone of the magnetic cell, which is twice as large as the crystal's primitive cell and folds its bands.", "That is with the moments along c, and is only an estimate, since a magnet's band edges may be other states in the two methods.", "The remaining notes are on the crystal's structure and ground state.", "r²SCAN can choose the wrong magnetic order, or give one to a crystal that really has none."], "caution": "The crystal's structure or ground state is in some doubt; see the notes after the results.", "values": {"band_gap_eV": 1.37, "gap_type": "indirect", "least_direct_gap_eV": 1.41, "band_gap_with_spin_orbit_eV": 1.37, "sizes_of_the_largest_moments_within_atomic_spheres_μB": {"Sn": 0.24}}, "structure": {"cell": {"a": 5.005, "c": 24.839}, "sites": [["Tl", "3a", 0, 0, 0], ["Sn", "3b", 0, 0, 0.5], ["S", "6c", 0, 0, 0.2413], ["O", "6c", 0, 0, 0.2998], ["O", "18f", 0.0049, 0.2831, 0.2206]], "relaxed_in": "r²SCAN", "starting_structure": "a calculated one from the Alexandria database"}, "ground_state": {"method": "r²SCAN", "program": "dft", "energy_above_hull_meV_per_atom": 62, "band_gap_eV": 0.62, "band_gap_with_spin_orbit_eV": 0.62, "magnetic_order": "antiferromagnetic", "kind_of_order_is_decided_in_this_method": false}, "notes_on_the_results": {"notes": ["Spin–orbit coupling doesn't change the gap in r²SCAN on this structure, and so is taken not to change HSE06's.", "The remaining notes are on the crystal's structure and ground state.", "The magnetic order is undecided, since the lowest states are too close to rank with confidence.", "The gap depends on the order: in r²SCAN and on the same k-points, another state, with a net moment of 1.0 μB per formula unit, has a gap that is 0.14 eV narrower."]}, "run_times": {"this_property": ["HSE06 single point with band energies (24 atoms, 16 k-points, bands at 5 k-points, spin-polarised): 63 s on 16 vCPUs (Intel Xeon)."]}}